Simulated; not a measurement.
{"formula": "CaAl2O(BO3)2", "space_group": "R-3c", "property": "band gap", "method": {"name": "HSE06, without phonons or spin–orbit coupling, but for the values that name the coupling", "program": "dft"}, "values": {"band_gap_eV": 6.59, "gap_type": "direct", "valence_top_at": "Γ", "conduction_bottom_at": "Γ", "least_direct_gap_eV": 6.59, "band_gap_with_spin_orbit_eV": 6.59}, "structure": {"cell": {"a": 4.821, "c": 46.664}, "sites": [["Ca", "6b", 0, 0, 0], ["Al", "12c", 0, 0, 0.2141], ["B", "12c", 0, 0, 0.1343], ["O", "6a", 0, 0, 0.25], ["O", "36f", 0.0316, 0.4033, 0.0314]], "relaxed_in": "r²SCAN", "starting_structure": "a calculated one from the Materials Project"}, "ground_state": {"method": "r²SCAN", "program": "dft", "energy_above_hull_meV_per_atom": 20, "band_gap_eV": 5.46, "magnetic_order": "none"}, "notes_on_the_results": {"notes": ["Spin–orbit coupling doesn't change the gap in r²SCAN on this structure, and so is taken not to change HSE06's."], "on_the_method": {"known_error": "In our tests on 19 crystals other than halides to which it gave over 6 eV, HSE06 missed the measured gap, mostly an edge of absorption, by 0.65 eV on average, and was usually too narrow."}}, "run_times": {"this_property": ["HSE06 single point (24 atoms, 16 k-points): 14 s on 16 vCPUs (AMD EPYC).", "r²SCAN+SOC single point with band energies (24 atoms, 49 k-points, with a search for the band edges): 82 s on 16 vCPUs (AMD EPYC).", "Together these used 26 vCPU-minutes.", "Of these, the runs added for a study of the band edges with spin–orbit coupling used 22 vCPU-minutes."]}}